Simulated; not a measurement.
{"formula": "Ti2Mo6Al", "space_group": "C2/m", "property": "electric field gradients and quadrupole couplings", "method": {"name": "r²SCAN", "program": "dft", "known_error": "In our tests on 74 crystals, 83 quadrupole couplings of various elements lay typically 10% from the measured ones, and within 25% four times in five, though small ones can be far off."}, "notes": ["The gradients are for atoms at rest. Vzz is the tensor's principal value of largest size. A coupling is the size of eQVzz/h, for the isotope's tabulated quadrupole moment Q (Stone, IAEA, INDC(NDS)-0833, 2021). A site's number counts its element's sites in the structure's order."], "caution": "Some of these results are doubtful; see the notes after them.", "values": {"sites": {"Ti": {"Vzz_1e21_V_per_m2": -2.19, "asymmetry": 0.6, "isotope": "49Ti", "quadrupole_coupling_size_MHz": 13.1, "highest_NQR_line_MHz": 2.69}, "Mo1": {"Vzz_1e21_V_per_m2": -1.55, "asymmetry": 0.96, "isotope": "95Mo", "quadrupole_coupling_size_MHz": 0.824, "highest_NQR_line_MHz": 0.22}, "Mo2": {"Vzz_1e21_V_per_m2": 2.23, "asymmetry": 0.52, "isotope": "95Mo", "quadrupole_coupling_size_MHz": 1.18, "highest_NQR_line_MHz": 0.339}, "Mo3": {"Vzz_1e21_V_per_m2": -3.57, "asymmetry": 0.17, "isotope": "95Mo", "quadrupole_coupling_size_MHz": 1.9, "highest_NQR_line_MHz": 0.567}, "Al": {"Vzz_1e21_V_per_m2": 0.28, "asymmetry": 0.98, "isotope": "27Al", "quadrupole_coupling_size_MHz": 0.986, "highest_NQR_line_MHz": 0.262}}}, "structure": {"cell": {"a": 13.148, "b": 4.431, "c": 5.194, "beta": 111.71}, "sites": [["Ti", "4i", 0.1155, 0, 0.5703], ["Mo", "4i", 0.2249, 0, 0.1264], ["Mo", "4i", 0.3358, 0, 0.6766], ["Mo", "4i", 0.4487, 0, 0.2372], ["Al", "2a", 0, 0, 0]], "relaxed_in": "r²SCAN", "starting_structure": "a calculated one from the Alexandria database"}, "ground_state": {"method": "r²SCAN", "program": "dft", "energy_above_hull_meV_per_atom": 85, "magnetic_order": "none"}, "notes_on_the_results": {"notes": ["By Löwdin's projections, Al's p orbital along the axis of Vzz holds 0.86 electrons, and the two across it 0.84 each on average. These counts move charge from anions to cations, so they compare only between sites with like neighbours, and to about 0.03 electron. In our tests an imbalance of under 0.2 electron followed the gradient poorly.", "At Ti, Mo1, Mo2 and Mo3, a coarser mesh of k-points may change the gradient by up to a quarter, or by 0.04 × 10²¹ V/m² where it is small.", "Where the asymmetry is near 1, Vzz's sign and axis say little."]}, "run_times": {"this_property": ["r²SCAN single point with electric field gradients, 2 runs (9 atoms): 15 s (1,296 k-points) and 31 s (3,087 k-points) on 16 vCPUs (AMD EPYC).", "r²SCAN single point (9 atoms, 768 k-points): 16 s on 16 vCPUs (AMD EPYC).", "Together these used 17 vCPU-minutes."]}}